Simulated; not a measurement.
{"formula": "MnO2", "space_group": "Fd-3m", "property": "electric field gradients and quadrupole couplings", "method": {"name": "r²SCAN+U (U = 1.7 eV on Mn)", "program": "dft", "known_error": "In our tests on 74 crystals, none a known magnet or with a U, 83 quadrupole couplings lay typically 10% from the measured ones, but small ones can be far off, and in four salts with nearly degenerate d orbitals Fe's Mössbauer splittings were mostly 1.6 to 3 times too large."}, "notes": ["The gradients are for atoms at rest. Vzz is the tensor's principal value of largest size. A coupling is the size of eQVzz/h, for the isotope's tabulated quadrupole moment Q (Stone, IAEA, INDC(NDS)-0833, 2021).", "The gradients are those of the magnetic state, whose order, uneven filling of the orbitals or slight distortion can give a site a gradient or an asymmetry that the structure's symmetry forbids. Where it makes a site's atoms differ, the largest is given. An NQR line leaves out the hyperfine field of that order, which would split it.", "The remaining notes are on the crystal's structure and ground state.", "In our tests on oxides, the gap in r²SCAN with a U missed measured ones by 0.5 eV on average, and was about as often too wide as too narrow.", "r²SCAN+U can choose the wrong magnetic order, or give one to a crystal that really has none."], "caution": "The crystal's structure or ground state is in some doubt; see the notes after the results.", "values": {"sites": {"Mn": {"Vzz_1e21_V_per_m2": -2.7, "asymmetry": 0.0, "Vzz_axis": "along ⟨111⟩", "isotope": "55Mn", "quadrupole_coupling_size_MHz": 21.5, "highest_NQR_line_MHz": 6.46}, "O": {"Vzz_1e21_V_per_m2": -3.82, "asymmetry": 0.0, "isotope": "17O", "quadrupole_coupling_size_MHz": 2.37, "highest_NQR_line_MHz": 0.71}}}, "structure": {"origin_choice": 2, "cell": {"a": 8.07}, "sites": [["Mn", "16c", 0, 0, 0], ["O", "32e", 0.2356, 0.2356, 0.2356]], "relaxed_in": "r²SCAN+U (U = 1.7 eV on Mn)", "starting_structure": "a calculated one from the Materials Project"}, "ground_state": {"method": "r²SCAN+U", "program": "dft", "energy_above_hull_meV_per_atom": 67, "magnetic_order": "ferromagnetic"}, "notes_on_the_results": {"notes": ["Among the atoms of Mn, Vzz lies along 4 different directions.", "By Löwdin's projections, Mn's d orbitals hold 4.97 electrons, and dxy + dx²−y² − (dxz + dyz)/2 − dz² is −0.01, with z along the axis of Vzz. These counts move charge from anions to cations, so they compare only between sites with like neighbours, and to about 0.03 electron. A positive imbalance makes Vzz more positive, but uneven p orbitals, which aren't counted, often outweigh it.", "The remaining notes are on the crystal's structure and ground state.", "The crystal lies 67 meV per atom above another structure of this formula, a measured one (COD 1514234) in space group P4_2/mnm.", "The gap depends on the magnetic order: on the k-points of the final runs in r²SCAN+U, an order with opposed spins at +4.6 meV per Mn has a gap about 0.4 eV wider than the given order's."]}, "run_times": {"this_property": ["r²SCAN+U single point with electric field gradients (12 atoms, 8×8×8 k-mesh, spin-polarised): 18 s on 4 vCPUs (AMD EPYC).", "r²SCAN+U single point (12 atoms, 8×8×8 k-mesh, spin-polarised): 22 s on 4 vCPUs (AMD EPYC).", "Together these used 2.7 vCPU-minutes."]}}